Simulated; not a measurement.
{"formula": "CoRhPd4", "space_group": "C2/m", "property": "magnetic ground state among collinear orders", "method": {"name": "r²SCAN", "program": "dft", "known_error": "On metals of V to Ni other than oxides and halides in our tests, it told rightly whether a magnet has a net moment or is an antiferromagnet in 82 of 96, made strong magnets' net moments 14% too large on average, and gave moments to 13 of 22 that have no magnetic order. Its competing phases and elements may have used any of our builds. Put on one zero, their energies agreed within 0.13 meV per atom in nine of ten, but about one magnetic run in fifty ended in another state."}, "notes": ["The moments are spins alone, and a site's is that within a sphere whose radius is about 0.4 of its atom's shortest bond.", "A label such as Pd1 counts that element's sites, in the structure's order.", "Moments that are too large can reverse the polarisation's sign, as they do in iron.", "r²SCAN puts the magnetic metals Cr, Fe and Co too low in energy beside many of their compounds, so one that has been made can seem unstable, most of all where that element is among its competing phases.", "In our tests r²SCAN made most magnetic metals' net moments too large, a few by over half. A weak moment can be several times too large, and even a large one may not be real."], "caution": "Some of these results are doubtful; see the notes after them.", "structure": {"cell": {"a": 14.115, "b": 2.726, "c": 10.118, "beta": 118.23}, "sites": [["Co", "4i", 0.2387, 0, 0.3857], ["Rh", "4i", 0.0697, 0, 0.874], ["Pd", "4i", 0.1024, 0, 0.623], ["Pd", "4i", 0.2643, 0, 0.1273], ["Pd", "4i", 0.4012, 0, 0.8699], ["Pd", "4i", 0.4254, 0, 0.6255]], "relaxed_in": "r²SCAN", "starting_structure": "a calculated one from the Alexandria database"}, "values": {"magnetic_order": "ferromagnetic", "kind_of_order_is_decided_in_this_method": true, "net_moment_μB_per_formula_unit": 4.95, "magnetisation_T": 0.67, "site_moments_μB": {"Co": 2.3, "Rh": 1.28, "Pd1": 0.36, "Pd2": 0.4, "Pd3": 0.42, "Pd4": 0.41}, "spin_polarisation_at_fermi_level_percent": -65, "list_of_orders": [{"order": "parallel spins", "energy_meV_per_magnetic_atom": 0}, {"order": "spins opposed in none of the Co–Co pairs at 2.57 Å, none of the Co–Rh pairs at 3.88 Å, none of the Rh–Rh pairs at 3.89 Å and all at 4.69 Å (1.0 μB on Rh)", "energy_meV_per_magnetic_atom": 48}, {"order": "spins opposed in none of the Co–Co pairs at 2.57 Å, none of the Co–Rh pairs at 3.88 Å, all of the Rh–Rh pairs at 3.89 Å and all at 4.69 Å (0.8 μB on Rh)", "energy_meV_per_magnetic_atom": 63}, {"order": "spins opposed in all of the Co–Co pairs at 2.57 Å, none of the Co–Rh pairs at 3.88 Å, none of the Rh–Rh pairs at 3.89 Å and none at 4.69 Å", "energy_meV_per_magnetic_atom": 98}]}, "ground_state": {"method": "r²SCAN", "program": "dft", "energy_above_hull_meV_per_atom": 79}, "notes_on_the_results": {"notes": ["By their coarse meshes of k-points, the list's energies can be several meV off.", "The polarisation is averaged over about 0.1 eV, and is negative since it favours the minority spin.", "This is the lowest state found from 26 collinear starts. The list's distances and energies, per Co or Rh atom, are from rougher runs with fewer k-points, on the structure relaxed from parallel spins. With the two compared states relaxed and with the full k-points, the best other state lies 46 meV per Co or Rh atom higher. The list leaves out further states, from +76 up.", "The ground state leaves out spin–orbit coupling, which is strong on Rh, and can change or remove the moments, and with them the order and any gap."]}}